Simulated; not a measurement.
{"title": "HF splitting its H–F bond, from starts over GeF and O, on fluorinated rutile GeO₂(110), with 5.6 terminal F and 5.6 bridging F per nm²", "sort": "a cation's further halogenation", "process": "chemical etching, by neutral molecules or atoms in a vacuum, with no ions, light or solvent", "equation": "*GeF + HF(g) → *GeF–F + H (on 1 O)", "notation": "A star marks an atom that is bound to the rest of the solid, a dot a dangling bond, and (g) one molecule or atom in the gas. A cation is written with every halogen that touches it, shared ones included, and without its other anions, so that isn't its valence.", "surface": "fluorinated rutile GeO₂(110), with 5.6 terminal F and 5.6 bridging F per nm².", "molecules": ["HF, hydrogen fluoride"], "series": [{"series": "A molecule parts over two of the surface's atoms (the proton's relay: none; the surface: fluorinated rutile GeO₂(110), with 5.6 terminal F and 5.6 bridging F per nm²; the site: 1; the cation's halogens: F; the atoms to which its halves are drawn: Ge and O)", "what_changes": "the etchant", "here": "HF"}, {"series": "A molecule parts over two of the surface's atoms (the etchant: HF; the surface: fluorinated rutile GeO₂(110), with 5.6 terminal F and 5.6 bridging F per nm²; the site: 1; the cation's halogens: F; the atoms to which its halves are drawn: Ge and O)", "what_changes": "the proton's relay", "here": "none"}, {"series": "A molecule parts over two of the surface's atoms (the etchant: HF; the proton's relay: none; the cation's halogens: F; the atoms to which its halves are drawn: a cation and O)", "what_changes": "the surface and its site", "here": "fluorinated rutile GeO₂(110), with 5.6 terminal F and 5.6 bridging F per nm²; site 1, Ge and O"}], "method": {"slab": "The slab was cut from the bulk crystal, with 4 trilayers, of which the lowest 2 are held. Some of the top layer's O were each exchanged for two F, at places that were sought with the learned potential PET-MAD and ranked in r²SCAN+rVV10. Its back has the same ending, which is held too. For this record DFT relaxed all but the 78 held atoms of the slab's 156 (Ge₄₈O₈₄F₂₄), in a periodic cell of 10.62 by 10.62 Å at 72° (1.07 nm²) that is 27.5 Å high. The cell's sides and the held atoms' places were set beforehand, with our DFT code, another plane-wave PAW code.", "dft": "Plane-wave PAW DFT in VASP 6.6.1, with a cutoff of 500 eV, the Γ point alone, Gaussian smearing of 0.01 eV and a dipole correction. Each gas is one molecule in a box, at the same cutoff. The PAW datasets are VASP's F_GW_new, Ge_d, H_GW and O_GW_new, whose projectors are applied in real space on slabs. Structures were converged on r²SCAN+rVV10's own forces, to 0.03 eV/Å unless a doubt says otherwise, by our optimiser, in which a learned potential only chooses the next point. Each energy is then a single point from a fresh start, with its total moment held at a whole number. Where a closed shell on a slab had orbitals that polarise easily, or a narrow gap, a start with opposed moments was tried too, and a triplet if that won, if the gap was narrow or, in r²SCAN+rVV10, if one atom had filled and empty levels close together. A molecule with a small gap was tried at other total moments. Other methods began from r²SCAN+rVV10's moments, and on a slab kept an open shell's total. The lowest state is given, and that search can miss a lower one. The values in HSE06-D3(BJ), rev-vdW-DF2 and RPBE are such single points on r²SCAN+rVV10's structures, and not those methods' own minima or saddles. RPBE has no dispersion term, so can put a state that dispersion binds, as it does a large adsorbed molecule, far too high. Short launches in RPBE start each run, seed its spins, and print the charges of r²SCAN+rVV10's orbitals, which they then hold still. Their energies and forces, of which VASP can warn, aren't used. HSE06's exact exchange is on VASP's coarser grid (PRECFOCK = Fast), which by an estimate puts about 1% of such cases off by 0.02 to 0.05 eV, or over 10% of a small value.", "search": "Paths were searched with the potential PET-MAD (PET-MAD-S 1.6, learned from r²SCAN without spin), with D3(BJ) added. From 5 choices of reacting atoms it relaxed 118 poses with the bonds half made, tried to climb from 13 of them to saddles, and drove the bonds from 26 other starts, and found 3 paths, repeats included. 2 of the lowest paths were then tried in DFT. The record gives one that runs downhill from the gas if there is one, and otherwise the lowest, preferring those without side reactions. Each saddle has a negative curvature in DFT, and was followed down on both sides. A lower path, or another reaction altogether, may exist. Any barrier between the gas and the path's start wasn't searched for in DFT. Beside those counts, a second search from 27 new starts, with another learned potential, offered DFT one further path. The path that is given came from it.", "zero_point_terms": "They are harmonic, from the vibrations of 11 atoms at and around the reacting bonds, with all the others held. DFT's are from central differences of 0.03 Å, which soften the turning of an X–H, so that a free H₂'s or HF's reads up to about 200i cm⁻¹. "}, "known_errors": ["This sort of step hasn't been checked against measurements. Where 17 saddles from the same search were set against experiments, mostly for small molecules on silicon and metals, r²SCAN+rVV10's energy from the gas was off by 0.38 eV on average (70% of their mean size), and too low in 16. These checks, and any counts of repeated searches, are from calculations in our DFT code, another code. The quickest 26 of 28 steps that were searched afresh in both codes had the same sort of outcome, though in one a search found only a part of the path. Their r²SCAN+rVV10 barriers and other energies differed by a mean 0.018 eV (under 2%), and by at most 0.05 eV but for two reaction energies (0.13 and 0.28 eV), whose searches probably found different products. The other 2 weren't compared.", "In a random 44 steps with a whole barrier, a harder search from another seed moved that by a mean 0.04 eV (3%), and lowered no highest saddle by over 0.05 eV, but in two it found only a barrier 0.3 or 0.5 eV (5 or 48%) higher. Of eight with a partial or stray path, it lowered one by 1.05 eV (75% of those barriers' mean). Of 11 with no barrier, it gave a saddle in one. ", "Energies are electronic ones, extrapolated to no smearing, with no zero-point, thermal or entropy terms and no spin–orbit coupling. They hold for this slab and coverage, and the slab's size wasn't varied for this case."], "doubts": ["Binding on this face changes with the number of layers. On the bare slab, split water is bound about 0.1 eV (7%) more weakly than with five or six.", "Some of these results are doubtful; see the notes after them."], "reacting_bonds": {"mechanism_searched": "The molecule's F goes to Ge. Its H is drawn towards O, but may end elsewhere.", "site_and_mechanism": "over two bonded atoms", "bonds_to_form": ["Ge139–F157"], "bonds_to_break": ["F157–H158"], "pairs_that_the_search_drew_together": ["O112–H158"], "bonds_free_to_break_or_stay": ["Ge139–O112"]}, "outcome": "One saddle was found on the path.", "values": [{"quantity": "barrier, with further reactions", "definition": "The energy of the saddle less that of the path's start. It isn't that of the equation as written, since other bonds have changed too (in the saddle, O131–Ge139 parted or parting).", "eV": {"r²SCAN+rVV10": 2.17, "HSE06-D3(BJ)": 2.37, "rev-vdW-DF2": 1.97, "RPBE": 1.97}, "agreement": "The slab's 3 methods with dispersion span 0.40 eV, or 18% of r²SCAN+rVV10's value.", "zero_point_term_to_add_eV": {"r²SCAN+rVV10": -0.02}}, {"quantity": "saddle's energy from the gas, with further reactions", "definition": "The energy of the saddle less that of the reactants apart. It's negative where the saddle lies below the gas's level. It isn't that of the equation as written, since other bonds have changed too (in the saddle, O131–Ge139 parted or parting).", "eV": {"r²SCAN+rVV10": 1.81, "HSE06-D3(BJ)": 2.09, "rev-vdW-DF2": 1.71, "RPBE": 1.96}, "agreement": "The slab's 3 methods with dispersion agree on the sign, and span 0.38 eV, or 21% of r²SCAN+rVV10's value. RPBE, without dispersion, has the same sign as r²SCAN+rVV10.", "zero_point_term_to_add_eV": {"r²SCAN+rVV10": 0.03}}, {"quantity": "reverse barrier, with further reactions", "definition": "The energy of the saddle less that of the path's end. It isn't that of the equation as written, since other bonds have changed too (in the saddle, O131–Ge139 parted or parting; in the path's end, O129–Ge139 and O131–Ge139 parted).", "eV": {"r²SCAN+rVV10": 0.62, "HSE06-D3(BJ)": 0.83, "rev-vdW-DF2": 0.57, "RPBE": 0.77}, "agreement": "The slab's 3 methods with dispersion span 0.26 eV, or 42% of r²SCAN+rVV10's value.", "zero_point_term_to_add_eV": {"r²SCAN+rVV10": -0.09}}, {"quantity": "adsorption energy", "definition": "The energy of the path's start less that of the reactants apart. It's negative where the gas binds, before it reacts. Only places near the reacting sites were searched.", "eV": {"r²SCAN+rVV10": -0.36, "HSE06-D3(BJ)": -0.28, "rev-vdW-DF2": -0.26, "RPBE": -0.01}, "agreement": "The slab's 3 methods with dispersion agree on the sign, and span 0.10 eV, or 28% of r²SCAN+rVV10's value.", "zero_point_term_to_add_eV": {"r²SCAN+rVV10": 0.06}}, {"quantity": "reaction energy, with further reactions", "definition": "The energy of the path's end less that of the reactants apart. It's negative where the step releases energy. The product is the minimum in which this path ends, and may not be the lowest. It isn't that of the equation as written, since other bonds have changed too (in the path's end, O129–Ge139 and O131–Ge139 parted).", "eV": {"r²SCAN+rVV10": 1.19, "HSE06-D3(BJ)": 1.26, "rev-vdW-DF2": 1.14, "RPBE": 1.18}, "agreement": "The slab's 3 methods with dispersion agree on the sign, and span 0.12 eV, or 10% of r²SCAN+rVV10's value. RPBE, without dispersion, has the same sign as r²SCAN+rVV10.", "zero_point_term_to_add_eV": {"r²SCAN+rVV10": 0.12}}], "notes": ["No rate is given, since the barrier or the vibrations that were calculated don't support one."], "states": {"about": "All of these are r²SCAN+rVV10's, unless a key names another method. An atom's number is its place in the cell, and a bonded neighbour is any atom within about 1.3 times the sum of the covalent radii, which at a saddle can be a mere contact. Energies count from the surface before the step, with any arriving gas far away. An imaginary wavenumber is from DFT's curvature along a direction that the optimiser's model gave, so its size is roughly a lower limit. Stiff vibrations are the harmonic ones above 1300 cm⁻¹, of the atoms around the reacting bonds alone. A slab's gap and edges are those of the whole thin slab at its k-points, surface states and underside included, so they aren't the material's own. Where a molecule has no bound empty level, its LUMO is a state of its box. The dipole is the whole cell's, and is positive where its positive end is on top. Bader's charges are from VASP's smooth valence density, in basins that critic2 found, and in tests lay up to 0.23 e from those of our DFT code (about 6% of Si's, and 10% of H's). ", "in_order": [{"state": "the surface before the step", "is": "a minimum", "lengths_Å": {"Ge139–O112": 1.97}, "bonded_neighbours_Å": {"O112": "Ge86 1.87, Ge88 1.87, Ge139 1.97", "Ge139": "F151 1.72, O133 1.91, O136 1.91, O131 1.91, O129 1.91, O112 1.97"}, "bader_charges_e": {"O112": -1.29, "Ge139": 2.61}, "gap_eV": {"r²SCAN+rVV10": 2.75, "HSE06-D3(BJ)": 4.05}, "band_edges_from_the_vacuum_eV": {"r²SCAN+rVV10": {"highest_filled": -9.76, "lowest_empty": -7.01}, "HSE06-D3(BJ)": {"highest_filled": -10.79, "lowest_empty": -6.74}}, "dipole_e_Å": -0.02}, {"state": "the arriving gas", "is": "a molecule of HF", "lengths_Å": {"F157–H158": 0.92}, "stiff_vibrations_per_cm": [4055], "bonded_neighbours_Å": {"F157": "H158 0.92", "H158": "F157 0.92"}, "bader_charges_e": {"F157": -0.77, "H158": 0.77}, "homo_lumo_gap_eV": {"r²SCAN+rVV10": 9.72, "HSE06-D3(BJ)": 10.73}}, {"state": "the path's start", "is": "a minimum", "energy_eV": -0.36, "lengths_Å": {"Ge139–F157": 3.91, "F157–H158": 0.93, "O112–H158": 5.2, "Ge139–O112": 1.96}, "stiff_vibrations_per_cm": [3857], "bonded_neighbours_Å": {"O112": "Ge88 1.87, Ge86 1.87, Ge139 1.96", "Ge139": "F151 1.73, O129 1.90, O136 1.90, O131 1.91, O133 1.91, O112 1.96", "F157": "H158 0.93", "H158": "F157 0.93"}, "bader_charges_e": {"O112": -1.29, "Ge139": 2.61, "F157": -0.8, "H158": 0.79, "sum over the atoms from the gas": 0.0}, "gap_eV": {"r²SCAN+rVV10": 2.75, "HSE06-D3(BJ)": 4.05}, "dipole_e_Å": -0.15}, {"state": "the saddle", "is": "a saddle", "energy_eV": 1.81, "lengths_Å": {"Ge139–F157": 1.99, "F157–H158": 1.03, "O112–H158": 3.93, "Ge139–O112": 2.82}, "angles_deg": {"H158–F157–Ge139": 90, "O112–Ge139–F157": 127}, "imaginary_wavenumber_per_cm": 263, "stiff_vibrations_per_cm": [2332], "bonded_neighbours_Å": {"O112": "Ge88 1.79, Ge86 1.80", "Ge139": "F151 1.72, F157 1.99, O136 1.86, O133 1.89, O129 1.93", "F157": "H158 1.03, Ge139 1.99", "H158": "F157 1.03"}, "bader_charges_e": {"O112": -1.25, "Ge139": 2.55, "F157": -0.71, "H158": 0.72, "sum over the atoms from the gas": 0.01}, "gap_eV": {"r²SCAN+rVV10": 2.64, "HSE06-D3(BJ)": 3.92}, "dipole_e_Å": 0.15, "other_bonds_since_the_reactants": "O131–Ge139 parted"}, {"state": "the path's end", "is": "a minimum", "energy_eV": 1.19, "lengths_Å": {"Ge139–F157": 1.72, "F157–H158": 1.52, "O112–H158": 3.16, "Ge139–O112": 3.52}, "stiff_vibrations_per_cm": [1409, 3192], "bonded_neighbours_Å": {"O112": "Ge88 1.78, Ge86 1.79", "Ge139": "F151 1.69, F157 1.72, F147 2.29, O136 1.79, O133 1.82", "F157": "Ge139 1.72", "H158": "O131 0.99"}, "bader_charges_e": {"O112": -1.23, "Ge139": 2.59, "F157": -0.68, "H158": 0.71, "sum over the atoms from the gas": 0.04}, "gap_eV": {"r²SCAN+rVV10": 2.62, "HSE06-D3(BJ)": 3.88}, "dipole_e_Å": 0.26, "other_bonds_since_the_reactants": "O131–H158 and Ge139–F147 formed, and O129–Ge139 and O131–Ge139 parted"}]}, "structures": {"about": "Positions in Å of the reacting groups and the atoms that hold them, with the vacuum along +z. The minima and saddles are r²SCAN+rVV10's. The slab is periodic in its plane, so two bonded atoms may be printed a cell apart.", "the path's start": "Ge86 1.67 5.04 14.12; Ge88 3.99 6.72 14.11; O112 2.83 5.88 15.32; O129 0.94 6.05 17.18; O131 3.26 7.73 17.19; O133 4.73 5.71 17.17; O136 2.40 4.03 17.16; Ge139 2.83 5.88 17.28; F147 4.65 3.36 18.34; F151 2.86 5.84 19.00; F157 2.90 8.33 20.32; H158 3.64 7.82 20.07", "the saddle": "Ge86 1.70 5.07 14.13; Ge88 3.96 6.70 14.13; O112 2.83 5.89 15.27; O129 1.08 6.02 17.42; O131 3.26 7.86 17.40; O133 4.60 5.69 17.39; O136 2.41 3.97 17.20; Ge139 2.84 5.56 18.07; F147 4.72 3.26 18.35; F151 3.08 4.70 19.53; F157 2.70 6.99 19.44; H158 3.05 7.68 18.76", "the path's end": "Ge86 1.70 5.08 14.15; Ge88 3.94 6.69 14.13; O112 2.85 5.86 15.27; O129 0.85 6.12 17.20; O131 3.23 7.88 17.25; O133 4.72 5.59 17.55; O136 2.50 3.97 17.49; Ge139 3.38 5.03 18.64; F147 4.75 3.21 18.37; F151 3.70 4.44 20.19; F157 2.54 6.44 19.16; H158 2.86 7.40 18.03"}, "notes_on_the_results": {"doubts": ["By the path's end, O129–Ge139 and O131–Ge139 parted too. The search didn't ask for that, and the energies include it."]}, "run_times": ["search for the step's paths with the learned potential PET-MAD and D3(BJ) (158 atoms): 12,489 s on 16 vCPUs (AMD EPYC).", "starts for a second search with the learned potential PET-MAD and D3(BJ) (158 atoms): 445 s on 8 vCPUs (AMD EPYC).", "searches for saddles and their ends with a learned potential, and not DFT (158 atoms): 102 s on one shared H100.", "single points on a second search's paths with the learned potential PET-MAD and D3(BJ) (158 atoms): 66 s on 4 vCPUs (Intel Xeon).", "r²SCAN+rVV10 relaxation in VASP, with the learned potential PET-MAD choosing the steps, 5 runs (156 to 158 atoms): 748 to 1,610 s each on 32 vCPUs (AMD EPYC, Intel Xeon).", "r²SCAN+rVV10 single point in VASP, after a rough start in RPBE, 8 runs (156 to 158 atoms): 506 to 969 s each on 32 vCPUs (AMD EPYC, Intel Xeon).", "r²SCAN+rVV10 relaxation of a molecule in VASP, with the learned potential PET-MAD choosing the steps (2 atoms): 112 s on 8 vCPUs (AMD EPYC).", "r²SCAN+rVV10 single point of a molecule in VASP, after a rough start in RPBE (2 atoms): 94 s on 8 vCPUs (AMD EPYC).", "r²SCAN+rVV10 search for saddles and their ends in VASP, with the learned potential PET-MAD choosing the steps (158 atoms): 11,323 s on 32 vCPUs (AMD EPYC).", "search for the lowest product with the learned potential PET-MAD and D3(BJ) (158 atoms): 529 s on 16 vCPUs (AMD EPYC).", "rev-vdW-DF2 single point of a molecule in VASP, after a rough start in RPBE (2 atoms): 34 s on 8 vCPUs (AMD EPYC).", "RPBE single point of a molecule in VASP, after a rough start in RPBE (2 atoms): 20 s on 8 vCPUs (AMD EPYC).", "HSE06-D3(BJ) single point of a molecule in VASP, after a rough start in RPBE (2 atoms): 30 s on 8 vCPUs (AMD EPYC).", "rev-vdW-DF2 single point in VASP, after a rough start in RPBE, 4 runs (156 to 158 atoms): 437 to 757 s each on 16 vCPUs (AMD EPYC).", "RPBE single point in VASP, after a rough start in RPBE, 4 runs (156 to 158 atoms): 468 to 692 s each on 16 vCPUs (AMD EPYC, Intel Xeon).", "HSE06-D3(BJ) single point in VASP, after a rough start in RPBE, 4 runs (156 to 158 atoms): 1,442 to 1,733 s each on 32 vCPUs (AMD EPYC).", "r²SCAN+rVV10 force constants by finite differences in VASP, 4 runs (156 to 158 atoms): 14,131 to 23,077 s each on 32 vCPUs (AMD EPYC).", "r²SCAN+rVV10 force constants by finite differences in VASP (2 atoms): 263 s on 8 vCPUs (AMD EPYC)."]}